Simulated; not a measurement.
{"series": "Loss of py from MH2(py) as a neutral molecule, in the gas", "what_changes": "the central atom, M", "about": "These values are gathered from the members' own records, and the series may have further members that aren't given here. A pair of members is compared in the methods that have both. The methods disagree on it if two put it in opposite orders, each by more than any stated margin, and it's otherwise too close to tell if one is within that margin. Signs are counted likewise. A percentage is null where the mean size is within the margin. Agreement between methods doesn't show that they're right.", "quantities": [{"quantity": "the reaction's enthalpy at 298 K, in kJ/mol", "methods_and_checks": ["Single points, in Gaussian bases, on PBE0-D3(BJ) structures, with shared vibrational and spin–orbit terms. CCSD(T) is in a triple-zeta basis, with MP2's correction to quadruple zeta. A member may never have been made. The check that follows covers only the members that are marked as within it. On 25 measured binding enthalpies of neutral ligands (mostly CO on transition metals, and amines and ethers on group 13), ωB97M-V is off by a mean of 13 kJ/mol (12%), and misses the marks that were set beforehand."], "members": [{"member": "SiH2(py)", "ωB97M-V": 124.7, "PBE0-D3(BJ)": 146.9, "r²SCAN-D4": 154.3, "ωB97M(2)": 128.7, "CCSD(T)": 125.3}, {"member": "GeH2(py)", "ωB97M-V": 101.9, "PBE0-D3(BJ)": 111.4, "r²SCAN-D4": 117.3, "ωB97M(2)": 108.4, "CCSD(T)": 104.4}, {"member": "SnH2(py)", "ωB97M-V": 91.2, "PBE0-D3(BJ)": 95.5, "r²SCAN-D4": 100.2, "ωB97M(2)": 95.7, "CCSD(T)": 91.8}], "agreement": {"margin": 4.0, "all methods": {"on_each_member's_sign": {"agree": 3, "disagree": 0}, "on_each_pair's_order": {"agree": 3, "disagree": 0}}, "PBE0-D3(BJ) against ωB97M-V": {"on_each_member's_sign": {"agree": 3, "disagree": 0}, "on_each_pair's_order": {"agree": 3, "disagree": 0}, "mean_difference": 12.0, "mean_absolute_difference_as_percent_of_the_mean_size": 11.3, "mean_absolute_difference_in_changes_between_members_as_percent_of_their_mean_size": 53.4}, "r²SCAN-D4 against ωB97M-V": {"on_each_member's_sign": {"agree": 3, "disagree": 0}, "on_each_pair's_order": {"agree": 3, "disagree": 0}, "mean_difference": 18.0, "mean_absolute_difference_as_percent_of_the_mean_size": 17.0, "mean_absolute_difference_in_changes_between_members_as_percent_of_their_mean_size": 61.5}, "ωB97M(2) against ωB97M-V": {"on_each_member's_sign": {"agree": 3, "disagree": 0}, "on_each_pair's_order": {"agree": 3, "disagree": 0}, "mean_difference": 5.0, "mean_absolute_difference_as_percent_of_the_mean_size": 4.7, "mean_absolute_difference_in_changes_between_members_as_percent_of_their_mean_size": 7.5}, "CCSD(T) against ωB97M-V": {"on_each_member's_sign": {"agree": 3, "disagree": 0}, "on_each_pair's_order": {"agree": 3, "disagree": 0}, "mean_difference": 1.23, "mean_absolute_difference_as_percent_of_the_mean_size": 1.2, "mean_absolute_difference_in_changes_between_members_as_percent_of_their_mean_size": 5.7}}}, {"quantity": "the length of the bond that breaks, in Å", "methods_and_checks": ["Relaxed in PBE0-D3(BJ), in the DFT code. On 33 measured gas-phase bond lengths, PBE0-D3(BJ) is off by a mean of 0.009 Å (0.5%), and passes the marks that were set beforehand."], "members": [{"member": "SiH2(py)", "PBE0-D3(BJ)": 1.931}, {"member": "GeH2(py)", "PBE0-D3(BJ)": 2.13}, {"member": "SnH2(py)", "PBE0-D3(BJ)": 2.349}]}]}